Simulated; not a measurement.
{"formula": "K4Er3ScO8", "space_group": "R-3m", "property": "point defect", "of": {"defect": "Er on Sc's site"}, "method": {"name": "HSE06 supercell at one k-point, with the atoms held where r²SCAN left them after a search in PBEsol, and corrected for its size, with the 4f electrons of Er held in the core, as many as Er³⁺ has", "program": "VASP 6.6.1, with our DFT code for the band gap and the permittivities, and pydefect 0.10.1 for the correction", "known_error": "This sort of defect wasn't checked systematically, but donors' levels deeper than 0.1 eV were 0.3 eV from measured ones on average, and anion vacancies' 0.5 eV; any level at which the 4f shell of Er gains or loses an electron is missing, and so is any charge that needs one."}, "notes": ["Charges from +2 to −2 were calculated, in a supercell of 64 atoms whose images lie 9.9 Å apart. There, at one mean-value k-point, away from Γ, VASP relaxed 15 defect structures with PBEsol, and then, with r²SCAN, the best at each charge that the defect held. A relaxation stops, often at its first step in the second functional, once it is predicted to gain under 4 meV more in the first or 8 meV in the second, and that gain is counted. One that runs out of steps may have up to 50 meV left. The size correction (after Kumagai and Oba) uses a static permittivity of 8.7 to 18.5 by axis.", "An electron that might trap itself beside it wasn't sought.", "The remaining notes are on the crystal's structure and ground state.", "Er is calculated as trivalent, with its 4f electrons held in the core, so their moment and levels are left out. Its PAW file is pslibrary's, regenerated with an added f projector that was set by agreement with VASP.", "The gap in r²SCAN is usually too narrow, but the 4f levels that are left out, above all Pr's and Tb's, can really lie inside a wide gap, and make the real one narrower still."], "caution": "Some of these results are doubtful; see the notes after them.", "structure": {"cell": {"a": 6.724, "c": 18.493}, "sites": [["K", "3a", 0, 0, 0], ["K", "9e", 0.5, 0, 0], ["Er", "9d", 0.5, 0, 0.5], ["Sc", "3b", 0, 0, 0.5], ["O", "6c", 0, 0, 0.2285], ["O", "18h", 0.1617, 0.8383, 0.5607]], "relaxed_in": "r²SCAN", "starting_structure": "a calculated one from the Alexandria database"}, "values": {"stable_charges": null, "transition_levels": null}, "ground_state": {"method": "r²SCAN", "program": "our DFT code", "energy_above_hull_meV_per_atom": 11, "magnetic_order_without_4f_moments": "none"}, "notes_on_the_results": {"notes": ["VASP then ran HSE06 on two of the defect's structures and on the perfect cell, with the atoms held. Those are the states that were stable in r²SCAN or might become so, and the hybrid hasn't tested any other charge. The valence-band top is the perfect cell's highest level, moved by r²SCAN's step from its k-point to the true top, and the gap of 5.5 eV is HSE06's by our DFT code. The 4f electrons of Er are held in the core, so any band edge, level or trapping that they would bring is left out.", "Its levels in HSE06 aren't settled, since the study in r²SCAN, with self-interaction taken out, traps a hole on it, and the hybrid binds it less than that study does, and by under 0.6 eV if at all, on a structure from that study.", "Counting from the valence-band top, the study from r²SCAN's energies, in the same gap, has (+1/0) at 0.43 eV. That study's energy at a charge of +1 isn't plain r²SCAN's, whose self-interaction tends to spread a carrier. The trapped hole's energy is taken from its orbital, as calculated in the same structure without that carrier. Not all of that study's levels are settled.", "These further numbers aren't settled. By HSE06's own states, at +1 and 0, (+1/0) lies 0.01 eV above the valence-band top."]}, "run_times": {"this_property": ["Our DFT code, r²SCAN single point (16 atoms, 50 k-points): 3 s on 4 vCPUs (AMD EPYC).", "Our DFT code, HSE06 single point with band energies (16 atoms, 25 k-points, bands at 1 k-point): 52 s on 16 vCPUs (Intel Xeon).", "Our DFT code, r²SCAN single point with band energies (16 atoms, 108 k-points, bands at 4 k-points): 19 s on 4 vCPUs (Intel Xeon).", "Our DFT code, r²SCAN DFPT Γ-point phonons, permittivity and Born charges with their ground state (16 atoms, 50 k-points, 72-point k-mesh for the field's response in a reduced basis): 8.0 min on 16 vCPUs (Intel Xeon).", "pydefect, finite-size charge corrections, 18 runs: 2 to 6 s each on 4 vCPUs (AMD EPYC), summing to 56 s.", "Its runs, timed or not, include those on the perfect crystal, and the semilocal search for the defect's structures."]}}